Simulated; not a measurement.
{"formula": "V3Ir", "space_group": "Pm-3n", "property": "sound speeds, the Debye temperature, and rough estimates of the thermal conductivity", "method": {"name": "Christoffel's equation for sound, starting from the crystal as relaxed in LAK", "program": "VASP 6.6.1", "run_in": "LAK", "by_quantity": ["Debye temperature, longitudinal speed of sound, transverse speed of sound: LAK, from the elastic constants"], "in_general": "The elastic constants, from strained cells in the ground state's own method, give the speeds and the Debye temperature. Cahill's model gives the conductivity of a glass, and Slack's formula a rough one for the crystal, with no scattering calculated and the anharmonicity guessed from Poisson's ratio. In our test on 51 measured crystals, with r²SCAN's elastic constants, Slack's was typically off by a factor of 2.6, either way. The ground state's own program gives the stresses. Our own scripts fit the elastic constants to them, and apply the published formulas."}, "values": {"longitudinal_sound_speed_of_a_polycrystal_in_km/s": 6.42, "shear_sound_speed_of_a_polycrystal_in_km/s": 3.62, "Debye_mean_of_the_sound_speeds_in_km/s": 4.01, "highest_sound_speed_in_any_direction_in_km/s": 6.85, "lowest_sound_speed_in_any_direction_in_km/s": 3.3, "acoustic_impedance_of_a_polycrystal_in_MRayl": 66.4, "Debye_temperature_from_the_elastic_constants_in_K": 497, "least_lattice_thermal_conductivity_at_300_K_by_Cahill's_model_in_W/(m_K)": 1.11, "lattice_thermal_conductivity_at_300_K_by_Slack's_formula_in_W/(m_K)": null}, "structure": {"cell": {"a": 4.802}, "sites": [["V", "6c", 0.25, 0, 0.5], ["Ir", "2a", 0, 0, 0]], "relaxed_in": "LAK", "starting_structure": "a measured one from the Crystallography Open Database"}, "notes_on_the_results": {"notes": ["Sound, from the elastic constants by VASP's LAK: in a polycrystal 6.42 km/s lengthwise and 3.62 in shear, from a bulk modulus of 245 GPa, a shear modulus of 136 GPa and a density of 10.35 g/cm³. Its acoustic impedance is 66.4 MRayl.", "The three waves' speeds in km/s are 6.85, 3.30 and 3.30 along a. Over all directions they range from 3.30 to 6.85.", "Debye temperature: 497 K, from a mean speed of 4.01 km/s, which is over the single crystal's directions and weights the slowest waves most.", "Cahill's model gives 1.11 W/(m K) at 300 K for the conductivity that its lattice would have as a glass, which is roughly the least that it could have.", "In LAK it is a metal, whose electrons carry and scatter heat, so Slack's estimate is left out."]}, "run_times": {"this_calculation": ["The learned potential PET-OMat, finite-difference Hessian to precondition DFT's relaxation, 2 runs (8 atoms): 7 to 8 s each on 4 vCPUs (AMD EPYC).", "VASP, LAK relaxation in a fixed cell for the elastic constants, 2 runs (8 atoms, 14×14×14 k-mesh): 16 min (3 steps) and 25 min (5 steps) on 32 vCPUs (Intel Xeon).", "Together these used 22 vCPU-hours."]}}